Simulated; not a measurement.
{"material": "amorphous Nb₆₁Si₃₉ oxide", "nominal_atomic_percent": {"Nb": 18.46, "O": 69.74, "Si": 11.8}, "how_its_cells_were_made": "The learned potential PET-MAD-S 1.6 cooled 6 melts of about 98 atoms (starting temperature 3500 to 4300 K) at 78 to 95 K/ps, with its pressure corrected to DFT's, to 45% of their starting temperature, and then to 300 K in a few ps. VASP, in r²SCAN+rVV10 without spin, then relaxed each glass's atoms and volume at 0 K. Springs kept the hot anions from pairing. So fast a quench leaves more disorder than a real glass has, and the composition may really crystallise or unmix.", "cell": "Number 4 of 6. One cell's values scatter about the glass's.", "atoms_in_the_cell": {"Nb": 18, "O": 67, "Si": 11}, "structure": {"method": "A learned potential's quench, last relaxed in r²SCAN+rVV10 by our DFT code.", "cubic_cell_side_angstrom": 11.275, "positions_angstrom": {"Nb": [[10.76, 11.26, 0.28], [8.57, 1.05, 4.41], [9.14, 3.3, 10.59], [9.29, 5.85, 1.81], [7.87, 5.09, 7.39], [4.57, 7.41, 1.16], [4.86, 2.7, 7.26], [3.78, 11.2, 6.68], [4.27, 6.12, 8.97], [4.72, 7.74, 5.74], [7.45, 6.73, 10.06], [0.77, 10.41, 4.91], [11.03, 6.7, 5.8], [9.21, 9.58, 6.0], [2.39, 4.68, 7.06], [3.44, 9.7, 3.17], [9.14, 3.94, 4.68], [2.78, 3.07, 0.4]], "O": [[10.53, 3.34, 9.29], [8.1, 8.5, 9.8], [9.65, 1.54, 11.13], [7.23, 6.72, 7.97], [10.07, 2.21, 4.52], [6.15, 7.3, 0.08], [3.45, 8.04, 4.5], [10.14, 10.81, 4.63], [4.63, 3.39, 0.04], [2.34, 1.73, 10.73], [7.61, 2.54, 4.84], [7.24, 2.98, 10.85], [0.42, 0.92, 1.58], [5.44, 2.26, 9.0], [1.3, 0.79, 4.04], [3.93, 10.76, 4.58], [1.95, 10.6, 6.35], [0.12, 11.23, 9.71], [0.92, 7.09, 11.08], [6.28, 7.63, 4.69], [6.81, 10.22, 0.82], [2.4, 2.51, 2.2], [10.57, 1.39, 7.57], [8.38, 4.88, 9.34], [11.14, 8.61, 5.5], [4.54, 9.8, 10.91], [2.07, 5.94, 8.87], [5.53, 0.99, 11.24], [1.53, 6.16, 6.2], [5.8, 5.5, 9.67], [4.14, 6.33, 6.98], [8.84, 4.26, 2.92], [7.74, 9.32, 3.1], [8.82, 7.97, 4.99], [9.44, 3.68, 6.91], [5.39, 1.11, 6.42], [8.95, 11.02, 9.1], [0.86, 3.58, 7.21], [3.59, 3.8, 6.0], [3.47, 6.36, 10.86], [2.72, 8.33, 1.33], [4.95, 8.9, 2.39], [9.87, 4.27, 0.61], [7.85, 6.75, 2.75], [4.56, 6.08, 2.22], [2.86, 11.18, 2.08], [7.97, 0.58, 2.68], [6.5, 10.53, 9.43], [7.96, 9.29, 7.4], [10.55, 10.16, 7.29], [6.35, 4.0, 7.2], [7.98, 11.04, 5.67], [1.49, 9.43, 3.57], [10.62, 5.2, 4.74], [9.35, 10.31, 1.12], [8.74, 6.52, 0.08], [3.72, 4.2, 8.45], [1.61, 4.5, 11.13], [9.99, 6.45, 7.19], [2.26, 9.01, 10.03], [3.76, 10.58, 8.48], [7.99, 5.26, 5.51], [4.46, 8.03, 8.99], [0.51, 9.65, 0.58], [4.82, 9.33, 6.54], [3.17, 1.59, 7.31], [10.7, 6.65, 2.36]], "Si": [[7.95, 10.4, 1.92], [7.86, 9.83, 8.92], [5.86, 10.73, 10.92], [1.88, 5.95, 10.49], [7.64, 7.88, 3.84], [10.68, 3.01, 7.72], [5.74, 2.46, 10.59], [1.77, 1.04, 2.51], [3.74, 9.38, 9.55], [10.42, 0.03, 8.43], [1.58, 8.55, 0.17]]}}, "density": {"method": "The volume that VASP's r²SCAN+rVV10 gave after the learned potential's quench.", "known_error": "It was 4% from the measured density (root mean square) in 45 oxide glasses and dense films.", "g_per_cm3": 3.54}, "thermal_conductivity": {"method": "Calculated by the harmonic theory of Allen and Feldman, in r²SCAN+rVV10 without spin, by our plane-wave PAW DFT code. That relaxed the cell's atoms again at its volume, to 0.003 eV/Å, and found its force constants by perturbation theory, at 500 eV and Γ. They were interpolated to 4×4×4 wavevectors, with the long-ranged forces of the Born charges. A mode's diffusivity sums its couplings to the others by the heat flux, and we gave that sum's delta function a Gaussian's standard deviation of 1.3 meV, which is four spacings of the lower half of the modes. The modes have Bose–Einstein statistics, and the structure is frozen at every temperature. Anharmonicity, the long free paths of sound waves, any electrons' heat and a film's interfaces are left out.", "known_error": "It usually reads low, and it failed its check on films. For about 55 bulk oxide glasses at room temperature, it gave a median 0.8 of the measured value, and 0.65 to 1.1 for eight in ten. About a quarter of those were measured as diffusivities, which we multiplied by our own heat capacities. For 19 oxide and nitride films the median was 0.8 too, but that range was 0.5 to 1.6, and it predicted the changes between one laboratory's films no better than assuming none. In–Zn and In–Ga–Zn oxides read 0.45 to 0.75, and no oxide of Hf or Zr could be checked. Other temperatures are nearly unchecked, and the cold values can be much lower still, as Si₃N₄'s was at 100 K.", "at_300_k_w_per_m_k": 0.692, "along_x_y_and_z_at_300_k_w_per_m_k": [0.641, 0.77, 0.666], "by_temperature_w_per_m_k": {"100 K": 0.373, "150 K": 0.495, "200 K": 0.581, "250 K": 0.644, "300 K": 0.692, "400 K": 0.758, "500 K": 0.799, "600 K": 0.825}}, "dielectric_response": {"method": "Perturbation theory in r²SCAN+rVV10 by our DFT code, on a shifted 2×2×2 mesh, with the ions' part from the harmonic modes at Γ. One soft mode can dominate that part in a cell.", "known_error": "These weren't themselves checked against measurements. In 356 oxide cells both constants were a median 2% above those of a method in VASP, whose static constant erred by about 25% against measured oxides. That one was 1.6 to 1.8 times too high for five of nine films with much La or Zr, and only 0.4 to 0.6 of the four highest measured constants, those of Nb₂O₅, SrTa₂O₆, LaLuO₃ and a bismuth borate.", "electronic_dielectric_constant": 3.43, "static_dielectric_constant": 14.1, "mean_born_charges_e": {"Nb": 5.45, "O": -2.08, "Si": 3.78}}, "run_times": ["r²SCAN+rVV10 relaxation, perturbation theory with a field and Allen–Feldman sums in our DFT code (96 atoms): 472 s on 16 vCPUs (AMD EPYC)."]}